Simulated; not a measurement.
{"formula": "Zn4P6ON12", "space_group": "I-43m", "property": "point defect", "of": {"defect": "C on N's site"}, "method": {"name": "r²SCAN supercell at one k-point, searched from several starting structures in PBEsol, corrected for its size, and set against HSE06's band edges", "program": "VASP 6.6.1, with our DFT code for the band edges and the permittivity, and pydefect 0.10.1 for the correction", "known_error": "Twenty-four acceptors' levels were 0.26 eV from measured ones on average, and mostly too deep; formation energies were 0.5 eV off for Schottky and Frenkel pairs, nearly all in halides, and a like calculation of neutral oxygen vacancies was 0.8 eV off."}, "notes": ["Charges from +1 to −1 were calculated, in a supercell of 92 atoms whose images lie 11.3 Å apart. There, at one mean-value k-point, away from Γ, VASP relaxed eight defect structures with PBEsol, and then, with r²SCAN, the best at each charge that the defect held. A relaxation stops, often at its first step in the second functional, once it is predicted to gain under 4 meV more in the first or 8 meV in the second, and that gain is counted. One that runs out of steps may have up to 50 meV left. The size correction (after Kumagai and Oba) uses a static permittivity of 8.6.", "The remaining notes are on the crystal's structure and ground state.", "The gap in r²SCAN is typically 20 to 30% too narrow, by our tests."], "caution": "Some of these results are doubtful; see the notes after them.", "structure": {"cell": {"a": 8.023}, "sites": [["Zn", "8c", 0.1483, 0.1483, 0.1483], ["P", "12d", 0.25, 0.5, 0], ["O", "2a", 0, 0, 0], ["N", "24g", 0.1374, 0.1374, 0.4015]], "relaxed_in": "r²SCAN", "starting_structure": "a calculated one from the Materials Project"}, "values": {"host_band_gap_eV": 4.64, "stable_charges": [1, 0, -1], "transition_levels": [{"charges": "+1/0", "above_valence_band_eV": 0.56, "below_conduction_band_eV": 4.08}, {"charges": "0/-1", "above_valence_band_eV": 2.47, "below_conduction_band_eV": 2.17}], "formation_energy_with_fermi_level_at_valence_band_top_eV": {"+1": 1.85, "0": 2.41, "-1": 4.88}, "formation_energy_with_fermi_level_in_mid_gap_eV": 2.41, "growth_for_these_energies": {"chemical_potentials_from_elements_at_0_K_eV": {"C": 0.0, "N": -0.78}, "in_equilibrium_with": ["elemental C", "solid Zn₂PN₃ from the Materials Project", "solid Zn₃(PO₄)₂ from the Materials Project", "solid ZnP₂ from the Materials Project"]}, "unpaired_electrons": {"+1": 0, "0": 1, "-1": 0}, "capture_of_a_carrier": {"charge_before": -1, "captures": "hole", "zero_phonon_line_eV": 2.47, "relaxation_energy_eV": 0.73, "mean_phonon_energy_meV": 97, "huang_rhys_factor": 7.6, "classical_barrier_to_nonradiative_capture_eV": 1.03, "emission_peak_if_radiative_eV": 1.74, "emission_width_at_300_K_eV": 0.64}}, "ground_state": {"method": "r²SCAN", "program": "our DFT code", "energy_above_hull_meV_per_atom": 0, "magnetic_order": "none"}, "notes_on_the_results": {"notes": ["Aligned by the mean electrostatic potential, HSE06's valence-band top lies 0.68 eV below r²SCAN's, and its conduction-band bottom 0.44 eV above r²SCAN's, whose gap is 3.53 eV with the supercell's settings. Unless it is said below, a deep level stays put while those edges move, so its depth changes by that edge's shift.", "At a charge of −1, it has 2 P at 1.65 Å and 1 Zn at 1.95 Å, where N had 2 P at 1.63 Å and 1 Zn at 2.03 Å. At a charge of 0, with one unpaired electron and 67% of the atoms' spin on one C, it has 2 P at 1.73 Å and 1 Zn at 1.99 Å, where N had 2 P at 1.63 Å and 1 Zn at 2.03 Å. At a charge of +1, it has 2 P at 1.75 Å and 1 Zn at 2.01 Å, where N had 2 P at 1.63 Å and 1 Zn at 2.03 Å.", "By these energies the crystal can't form from N₂ and O₂ at 1000 K and 1 bar (−1.03 eV for N and −1.10 eV for O), so the growth that needs the least of those gases is taken, whether or not it is the best.", "At a charge of −1 the defect can capture a hole from the valence-band top, which frees 2.47 eV. The atoms then move, by 1.2 amu^½ Å in mass-weighted distance, and give 0.73 eV to phonons, so the emission peaks at 1.74 eV. Of that relaxation, 0.24 eV is the correction for the cell's size, mostly for the ions' polarisation beyond it. The motion and its forces are only those within the cell. By the forces that set off that motion, the phonons' mean energy is 97 meV, and so the Huang–Rhys factor is 7.6. That makes the band 0.63 eV wide at half its height in the cold, and 0.64 eV at 300 K. The two states' parabolas cross 1.0 eV up, which is the classical barrier to capture without light. Any error in HSE06's gap passes into these energies. Stiff modes rule the phonons' mean energy, so the Huang–Rhys factor is a lower bound. The hole is taken from its band's edge, though by this method it first traps itself in this crystal, by perhaps 0.27 eV, which would lower the zero-phonon line by as much. In our tests in GaN, this method's emission peaks were 0.15 to 0.9 eV too low.", "The level (+1/0) lies inside r²SCAN's own valence band, and would leave the gap if it moved with that edge to HSE06's. Only the nearest neighbours are listed, so longer bonds may be left out. HSE06 often makes so wide a gap too narrow, by a few tenths of an eV or, in the widest, by over 2 eV, so levels may lie further from one edge or both than is given, and one just inside the true gap may be missed. The edges' error also passes into the formation energies of charged states, and of those with a shallow or localised carrier."]}, "run_times": {"this_property": ["Our DFT code, r²SCAN single point (23 atoms, 32 k-points): 6 s on 4 vCPUs (Intel Xeon 6975P-C).", "Our DFT code, HSE06 single point with band energies (23 atoms, 3×3×3 k-mesh, bands at 4 k-points): 37 s on 16 vCPUs (AMD EPYC).", "Our DFT code, r²SCAN single point with band energies (23 atoms, 5×5×5 k-mesh, bands at 4 k-points): 12 s on 4 vCPUs (Intel Xeon 6975P-C).", "Our DFT code, r²SCAN DFPT Γ-point phonons, permittivity and Born charges with their ground state (23 atoms, 32 k-points, further k-points of its own for the field's response): 49 s on 16 vCPUs (AMD EPYC).", "pydefect, finite-size charge corrections, 9 runs: 2 s each on 4 vCPUs, summing to 18 s.", "Its runs, timed or not, include those on the perfect crystal, and any on an element, but not those behind its hull of competing phases."]}}